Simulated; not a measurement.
{"series": "Capture at the (-2/-3) level of defects on a site of Si in hafnon, HfSiO₄", "what_changes": "the atom that is put in", "about": "These values are gathered from the members' own records, and the series may have further members that aren't given here. A pair of members is compared in the methods that have both. The methods disagree on it if two put it in opposite orders, each by more than any stated margin, and it's otherwise too close to tell if one is within that margin. Signs are counted likewise. A percentage is null where the mean size is within the margin. Agreement between methods doesn't show that they're right.", "quantities": [{"quantity": "the level above the valence band, in eV", "methods_and_checks": ["DFT, in supercells of 120 to 224 sites, with the screened hybrid HSE06, r²SCAN with 1/ε∞ of exact exchange (DD-r²SCAN), the middle-range hybrid HISS and plain r²SCAN. Each has its own band edges and its own curves, along the line between the two charges' minima. A small v is a vacancy. HSE06's levels passed their lab check, missing 55 measured ones, mostly in Si, Ge and GaN, by 0.13 eV on average (10% of the gap), while HISS's and r²SCAN's failed it. HSE06's differences within a host missed by 0.14 eV, nearly their own mean size, its only three in oxides were about 0.4 eV too shallow, and no gate oxide or silicon nitride was checked."], "members": [{"member": "v_Si", "note": "-2 is never the stable charge. -3 is never the stable charge. Its own record has further notes.", "HSE06": 2.74, "DD-r²SCAN": 3.61, "HISS": 3.48, "r²SCAN": 1.91}, {"member": "P_Si", "note": "-2 is never the stable charge. Its own record has further notes. In P_Si(-3), P has left its site.", "HSE06": 5.8, "DD-r²SCAN": 6.69, "HISS": 6.6, "r²SCAN": 5.02}], "agreement": {"margin": 0.03, "all methods": {"on_each_member's_sign": {"agree": 2, "disagree": 0}, "on_each_pair's_order": {"agree": 1, "disagree": 0}}, "DD-r²SCAN against HSE06": {"on_each_member's_sign": {"agree": 2, "disagree": 0}, "on_each_pair's_order": {"agree": 1, "disagree": 0}, "mean_difference": 0.88, "mean_absolute_difference_as_percent_of_the_mean_size": 20.6, "mean_absolute_difference_in_changes_between_members_as_percent_of_their_mean_size": 0.7}, "HISS against HSE06": {"on_each_member's_sign": {"agree": 2, "disagree": 0}, "on_each_pair's_order": {"agree": 1, "disagree": 0}, "mean_difference": 0.77, "mean_absolute_difference_as_percent_of_the_mean_size": 18.0, "mean_absolute_difference_in_changes_between_members_as_percent_of_their_mean_size": 2.0}, "r²SCAN against HSE06": {"on_each_member's_sign": {"agree": 2, "disagree": 0}, "on_each_pair's_order": {"agree": 1, "disagree": 0}, "mean_difference": -0.805, "mean_absolute_difference_as_percent_of_the_mean_size": 18.9}}}, {"quantity": "the mean of the two charges' relaxation energies, in eV", "methods_and_checks": ["DFT, in supercells of 120 to 224 sites, with the screened hybrid HSE06, r²SCAN with 1/ε∞ of exact exchange (DD-r²SCAN), the middle-range hybrid HISS and plain r²SCAN. Each has its own band edges and its own curves, along the line between the two charges' minima. A small v is a vacancy. These missed their lab check: 20 in HSE06, mostly in GaN, were too large by 0.17 eV on average (53% of their mean), as an offset and not a factor, though changes within a host were good to 28%."], "members": [{"member": "v_Si", "note": "-2 is never the stable charge. -3 is never the stable charge. Its own record has further notes.", "HSE06": 1.46, "DD-r²SCAN": 1.7, "HISS": 1.75, "r²SCAN": 1.07}, {"member": "P_Si", "note": "-2 is never the stable charge. Its own record has further notes. In P_Si(-3), P has left its site.", "HSE06": 2.09, "DD-r²SCAN": 2.23, "HISS": 2.3, "r²SCAN": 1.92}], "agreement": {"margin": 0.03, "all methods": {"on_each_member's_sign": {"agree": 2, "disagree": 0}, "on_each_pair's_order": {"agree": 1, "disagree": 0}}, "DD-r²SCAN against HSE06": {"on_each_member's_sign": {"agree": 2, "disagree": 0}, "on_each_pair's_order": {"agree": 1, "disagree": 0}, "mean_difference": 0.19, "mean_absolute_difference_as_percent_of_the_mean_size": 10.7, "mean_absolute_difference_in_changes_between_members_as_percent_of_their_mean_size": 15.9}, "HISS against HSE06": {"on_each_member's_sign": {"agree": 2, "disagree": 0}, "on_each_pair's_order": {"agree": 1, "disagree": 0}, "mean_difference": 0.25, "mean_absolute_difference_as_percent_of_the_mean_size": 14.1, "mean_absolute_difference_in_changes_between_members_as_percent_of_their_mean_size": 12.7}, "r²SCAN against HSE06": {"on_each_member's_sign": {"agree": 2, "disagree": 0}, "on_each_pair's_order": {"agree": 1, "disagree": 0}, "mean_difference": -0.28, "mean_absolute_difference_as_percent_of_the_mean_size": 15.8, "mean_absolute_difference_in_changes_between_members_as_percent_of_their_mean_size": 34.9}}}, {"quantity": "the classical barrier to capturing an electron, in eV, where the level is in the gap and the curves give one under 2.5", "methods_and_checks": ["DFT, in supercells of 120 to 224 sites, with the screened hybrid HSE06, r²SCAN with 1/ε∞ of exact exchange (DD-r²SCAN), the middle-range hybrid HISS and plain r²SCAN. Each has its own band edges and its own curves, along the line between the two charges' minima. A small v is a vacancy. These missed their lab check: half of 16 in HSE06 were 0.12 to 2.3 eV where the measured activation energy is under 0.09, so a high one doesn't show that the real capture is slow."], "members": [{"member": "v_Si", "note": "-2 is never the stable charge. -3 is never the stable charge. Its own record has further notes. HSE06's is 1.6 to over 2.5, by where the extension begins. DD-r²SCAN's and HISS's rest on an extended curve. In HSE06 the range of the electron's barrier includes an extension from a point at which two orbitals seem to mix, which tends to be too high."}, {"member": "P_Si", "note": "-2 is never the stable charge. Its own record has further notes. In P_Si(-3), P has left its site.", "DD-r²SCAN": 0.07}]}]}